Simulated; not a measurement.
{"formula": "LiBaF4", "space_group": "P-1", "property": "relaxed structure and formation energy", "method": {"name": "r²SCAN", "program": "dft", "known_error": "On oxides and halides in our tests, it missed measured formation enthalpies by 0.07 eV per atom and volumes by 1% on average. Its competing phases and elements may have used any of our builds. Put on one zero, their energies agreed within 0.13 meV per atom in nine of ten, but about one magnetic run in fifty ended in another state."}, "notes": ["DFT took every step of the relaxation. No distortion of lower symmetry was looked for, except any that an order of spins or orbitals brings, so the crystal may be unstable against one.", "The hull is built from a list of measured and predicted phases of these elements, in the same method. Most of those were relaxed by a learned potential and then loosely by DFT, which in a few left the potential's cell as it was.", "A label such as F1 counts that element's sites, in the structure's order.", "The formation energy is relative to bcc Li, bcc Ba and F₂ molecules.", "Our list of phases has no other structure of this formula, so none was compared.", "Where the moments lie on non-metals, the gap in r²SCAN can be far narrower than a hybrid functional's.", "r²SCAN can choose the wrong magnetic order, or give one to a crystal that really has none."], "caution": "Some of these results are doubtful; see the notes after them.", "structure": {"cell": {"a": 5.059, "b": 5.115, "c": 7.382, "alpha": 104.86, "beta": 108.54, "gamma": 90.73}, "sites": [["Li", "2i", 0.1863, 0.2999, 0.2376], ["Ba", "2i", 0.3789, 0.1805, 0.7458], ["F", "2i", 0.1132, 0.5909, 0.9415], ["F", "2i", 0.1406, 0.0279, 0.3423], ["F", "2i", 0.3377, 0.6049, 0.4603], ["F", "2i", 0.4608, 0.2525, 0.1284]], "relaxed_in": "r²SCAN", "before_relaxation": {"source": "a calculated one from the Alexandria database", "space_group": "P-1", "cell": {"a": 5.048, "b": 5.319, "c": 7.515, "alpha": 104.92, "beta": 108.79, "gamma": 90.15}, "sites": [["Li", "2i", 0.1839, 0.3053, 0.2426], ["Ba", "2i", 0.3798, 0.1803, 0.747], ["F", "2i", 0.1232, 0.589, 0.9388], ["F", "2i", 0.1412, 0.0313, 0.3442], ["F", "2i", 0.3374, 0.6121, 0.4549], ["F", "2i", 0.465, 0.2452, 0.1298]]}}, "values": {"formation_energy_eV_per_atom": -3.09, "energy_above_hull_meV_per_atom": 82, "cohesive_energy_eV_per_atom": 4.28, "band_gap_eV": 1.66, "gap_is_direct": false, "least_direct_gap_eV": 1.69, "density_g_per_cm3": 4.2, "volume_Å3_per_atom": 14.51, "magnetic_order": "ferromagnetic", "kind_of_order_is_decided_in_this_method": false, "net_moment_μB_per_formula_unit": 1.0, "dimensions_of_bonding": 3, "is_polar": false, "nearest_neighbours_Å": {"Li–F": 1.8, "Ba–F": 2.64}, "neighbours": {"Li": "4 F (2 at 1.80, 1 at 1.87 and 1 at 1.89 Å) [LiF₄ tetrahedron, angles 103 to 122°]", "Ba": "10 F at 2.64 to 3.11 Å [1 more F at 3.36 Å]", "F1": "1 Li at 1.87 Å and 2 Ba at 2.84 Å", "F2": "1 Li at 1.80 Å and 3 Ba (1 at 2.64, 1 at 2.73 and 1 at 2.86 Å)", "F3": "1 Li at 1.89 Å and 2 Ba at 2.79 and 3.11 Å", "F4": "1 Li at 1.80 Å and 3 Ba (2 at 2.65 and 1 at 2.83 Å)"}, "shortest_distances_of_other_pairs_Å": {"Li–Ba": 3.32, "Li–Li": 3.92}, "lowest_mixture_of_other_formulas": [{"formula": "LiBaF3", "space_group": "Pm-3m", "share_of_atoms": 0.833, "formation_energy_eV_per_atom": -3.796, "structure_is_from": "the Materials Project"}, {"formula": "F2", "space_group": "C2/c", "share_of_atoms": 0.167, "formation_energy_eV_per_atom": -0.048, "structure_is_from": "the Materials Project"}], "energy_above_that_mixture_meV_per_atom": 82}, "notes_on_the_results": {"notes": ["The lowest orders that were compared lie within 1 meV per magnetic atom of each other, so in this method the crystal would order only below about 10 K, if at all, unless other pairs of spins couple more strongly.", "Through its 4 F, Li shares edges with 2 Ba, and corners with 6 Ba. Through its 10 F, Ba shares faces with 2 Ba, edges with 2 Li and 2 Ba, and corners with 6 Li and 4 Ba.", "Started from a learned potential's guess instead, DFT relaxes the crystal into another form, which isn't clearly lower.", "The magnetic order is undecided, since the lowest states are too close to rank with confidence.", "The gap depends on the order: in r²SCAN and on the same k-points, another state, with opposed spins and no net moment, has a gap that is 0.08 eV wider.", "The band gap is indirect, from a point near k = (−0.37, 0.15, 0.13) to the zone-boundary point k = (0.5, 0, −0.5). Both edges of the gap belong to the minority spin. The least direct gap within one spin lies at the zone-boundary point k = (0.5, 0, −0.5). Here k is in the reciprocal axes of the conventional cell."]}, "run_times": {"relaxation_and_ground_state": ["The learned potential PET-MAD, first guess at the structure, which DFT may not use (12 atoms): 10 s on 4 vCPUs (Intel Xeon).", "r²SCAN single point, 12 runs (12 atoms): from 11 s (40 k-points, spin-polarised, light settings) to 26 s (60 k-points, spin-polarised) on 4 vCPUs (Intel Xeon), summing to 3.5 min.", "r²SCAN single point, 34 runs: from 5 s (24 atoms, 20 k-points, spin-polarised, light settings) to 33 s (24 atoms, 120 k-points, spin-polarised) on 16 vCPUs (Intel Xeon), summing to 5.9 min.", "r²SCAN relaxation, 3 runs (12 atoms): from 15 s (48 k-points, spin-polarised, 10 steps) to 30 s (60 k-points, 14 steps) on 16 vCPUs (Intel Xeon), summing to 61 s.", "r²SCAN single point, 4 runs (12 atoms, 48 k-points, spin-polarised, light settings): 41 to 61 s each on 4 vCPUs (Intel Xeon), summing to 3.4 min.", "r²SCAN single point with band energies, 2 runs (12 atoms, 240 k-points, spin-polarised): 18 s (bands at 204 k-points) and 77 s (bands at 60 k-points) on 16 vCPUs (Intel Xeon).", "Together these used 2.7 vCPU-hours."]}}